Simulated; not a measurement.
{"formula": "TaV2Sb", "space_group": "P4_2/mmc", "property": "Mössbauer parameters", "of": {"nucleus": "121Sb"}, "method": {"name": "r²SCAN", "program": "dft", "known_error": "In our tests its isomer shifts missed 16 measured ones by 0.5 mm/s on average, and its quadrupole couplings missed 83 measured ones of various elements, three of them Sb's, by 10% in the median."}, "notes": ["The parameters are for atoms at rest. Velocities are for the γ ray of 37.13 keV. The coupling is eQVzz, for the ground level's tabulated quadrupole moment Q of −543 mb (Stone, IAEA, INDC(NDS)-0833, 2021).", "The hyperfine field rests on the calculated magnetic order, leaves out its orbital and dipolar parts, and isn't given as a value. At Sb in Pd₂MnSb it was 15% too large (Phys. Rev. C 13, OSTI 7362589).", "The isomer shift is against InSb, from the density at the nucleus by a straight line that is fitted to the measured shifts of 16 sites. In our tests that line put InSb itself at +0.47 mm/s, and not at zero. How well it ranks similar crystals hasn't been tested.", "Spin–orbit coupling is left out, which can move the gradients at and beside Ta and Sb. In our tests it moved some heavy elements' by next to nothing, and Bi's in Bi₂Se₃ by over half.", "The gradients are those of the magnetic state, whose order, uneven filling of the orbitals or slight distortion can give a site a gradient or an asymmetry that the structure's symmetry forbids."], "caution": "The crystal's structure or ground state is in some doubt; see the notes after the results.", "values": {"sites": {"Sb": {"isomer_shift_mm_per_s": 3.64, "quadrupole_coupling_mm_per_s": 2.6, "Vzz_1e21_V_per_m2": -5.93, "asymmetry": 0.5, "Vzz_axis": "at right angles to c", "contact_hyperfine_field_T": null}}}, "structure": {"cell": {"a": 4.999, "c": 5.171}, "sites": [["Ta", "2e", 0, 0, 0.25], ["V", "4k", 0.2427, 0.5, 0.5], ["Sb", "2c", 0, 0.5, 0]], "relaxed_in": "r²SCAN", "starting_structure": "a calculated one from the Open Quantum Materials Database"}, "ground_state": {"method": "r²SCAN", "program": "dft", "energy_above_hull_meV_per_atom": 70, "magnetic_order": "antiferromagnetic", "kind_of_order_is_decided_in_this_method": false}, "notes_on_the_results": {"notes": ["At Sb the calculation gives a contact hyperfine field of zero.", "By Löwdin's projections, Sb's valence shell holds 1.41 s and 3.70 p electrons, of which the p orbital along the axis of Vzz holds 1.23 electrons, and the two across it 1.24 each on average. These counts move charge from anions to cations, so they compare only between sites with like neighbours, and to about 0.03 electron. In our tests an imbalance of under 0.2 electron followed the gradient poorly. In a few test crystals an s electron was worth about −19 mm/s of shift, and a p electron +1.", "The remaining notes are on the crystal's structure and ground state.", "The magnetic order is undecided, since the lowest states are too close to rank with confidence. DFT often gives a metal weak moments that the real one lacks, so this one's may not be real."]}, "run_times": {"this_property": ["r²SCAN single point with electric field gradients, 2 runs (8 atoms, spin-polarised): 79 s (1,452 k-points) and 3.4 min (3,136 k-points) on 16 vCPUs.", "r²SCAN single point (8 atoms, 686 k-points, spin-polarised): 1.8 min on 16 vCPUs (Intel Xeon).", "Together these used 1.7 vCPU-hours."]}}